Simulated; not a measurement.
{"material": "monolayer SnSe on Cu(111)", "family": "contacts to monolayer semiconductors", "design": {"channel": "SnSe", "contact": "Cu", "face": null}, "system": "monolayer SnSe on Cu(111)", "channel": "SnSe", "contact": "Cu", "contact_structure": "fcc", "contact_face": "(111)", "method": "One unstrained sheet on a slab of the contact, relaxed in r²SCAN+rVV10 by our DFT code, with 0.1 eV of Gaussian smearing, from a structure that the learned potential PET-MAD had chosen and relaxed. The free sheet's HSE06 band edges, with spin–orbit shifts from r²SCAN in VASP, are placed by the electrostatic potential at the sheet's innermost atoms. The values are the cells' weighted mean.", "check_against_measurements": {"summary": "Against published spectra of 18 monolayers on clean conductors (such as those of Bruix et al.), hole barriers were 0.20 eV off (root mean square, and 0.64 at worst), and the change from one channel to another 0.13 eV off, while three monolayer transistors' electron barriers (Xing et al. and Liu et al.) were 0.16 to 0.63 eV under the calculated ones. The change from one contact to another is much less sure: in those spectra it was 0.23 eV off, no better than predicting no change (0.20), and in devices, mostly of thicker flakes that were calculated as one sheet, it was 0.34 eV off against 0.42, a gain that rests on one laboratory's series, with only 5 of 14 large calculated changes measured at half their size or more. One more measured contact gave no result, as its relaxation didn't settle. A later comparison, with one spectrum each of MoSSe, WSSe, PtTe₂, phosphorene, arsenene and PbI₂ (such as that of Sakano et al.), was worse: their hole barriers were 0.38 eV off (0.73 for phosphorene), and a change of channel 0.41 eV, against 0.73 for predicting none. Beyond those, only the dichalcogenides of Mo and W, PtSe₂, InSe and GaSe were compared. The other properties, the metallic compounds and most of the other contacts weren't.", "properties": {"electron barrier": {"bar": "missed, with an error of 0.23 eV in a change of contact in spectra, against 0.20 for predicting no change, though it met the bar in devices and, over all the spectra, for a change of channel", "least_change_taken_as_resolved": "0.45 eV"}, "hole barrier": {"bar": "missed, with an error of 0.23 eV in a change of contact in spectra, against 0.20 for predicting no change, though it met the bar in devices and, over all the spectra, for a change of channel", "least_change_taken_as_resolved": "0.45 eV"}}, "failed": {"a barrier's change between two contacts, against spectra": "an error in a change of 0.23 eV, against a bar of 0.40 and 0.20 for predicting no change, though it beat that against devices"}}, "limits": "This is an ideal, clean and static contact to an undoped sheet, unlike a metal that is evaporated straight onto one. The free sheet's edges are moved rigidly, which leaves out the contact's screening of the gap and the mixing of their states. Barriers read from transistors can be far lower. Only pure Fe, Co and Ni have spin, and no charge density wave is looked for, though a contact's free top layer can relax into one. The sheet can shift one thin slab's work function by up to about 0.3 eV.", "caution": "Some of these results are doubtful; see the notes after them.", "definitions": "The electron barrier is the sheet's conduction edge less the Fermi level, and the hole barrier the Fermi level less its valence edge. The spacing is between the two facing planes of atoms. The work of separation parts the two without letting either relax.", "free_sheet": {"structure": "puckered", "lattice_A": [4.163, 4.5], "ionisation_energy_eV": 4.752, "electron_affinity_eV": 3.206}, "values": {"electron_barrier_eV": 0.658, "hole_barrier_eV": 0.887, "work_function_of_slab_underside_eV": 4.89, "vacuum_level_change_on_adding_sheet_eV": -0.709, "rigid_work_of_separation_J_per_m2": 1.123, "spacing_between_outer_planes_A": 2.48}, "cells": [{"contact_thickness": "5 planes", "contact_strains": [0.0319, -0.008], "area_A2": 56.21, "weight": 0.5, "values": {"electron_barrier_eV": 0.648, "hole_barrier_eV": 0.898, "work_function_of_slab_underside_eV": 4.879, "vacuum_level_change_on_adding_sheet_eV": -0.708, "rigid_work_of_separation_J_per_m2": 1.114, "spacing_between_outer_planes_A": 2.488}, "largest_force_eV_per_A": 0.035, "structure_from_learned_potential": {"cell_A": [[0.0, 4.5, 0.0], [-12.489, 0.0, 0.0], [0.0, 0.0, 27.62]], "symbols": ["Sn", "Sn", "Se", "Se", "Sn", "Sn", "Se", "Se", "Sn", "Sn", "Se", "Se", "Cu", "Cu", "Cu", "Cu", "Cu", "Cu", "Cu", "Cu", "Cu", "Cu", "Cu", "Cu", "Cu", "Cu", "Cu", "Cu", "Cu", "Cu", "Cu", "Cu", "Cu", "Cu", "Cu", "Cu", "Cu", "Cu", "Cu", "Cu", "Cu", "Cu", "Cu", "Cu", "Cu", "Cu", "Cu", "Cu", "Cu", "Cu", "Cu", "Cu", "Cu", "Cu", "Cu", "Cu", "Cu", "Cu", "Cu", "Cu", "Cu", "Cu"], "positions_A": [[-17.485, 1.782, 17.557], [-15.406, 4.013, 20.62], [-17.485, 2.18, 20.337], [-15.42, 4.373, 17.879], [-13.352, 1.747, 17.596], [-11.243, 4.027, 20.548], [-13.314, 2.175, 20.363], [-11.239, 4.36, 17.76], [-9.127, 1.745, 17.597], [-7.081, 4.013, 20.62], [-9.165, 2.174, 20.364], [-7.057, 4.372, 17.878], [-1.246, 2.209, 15.1], [0.011, -0.042, 15.166], [-3.758, 2.203, 15.123], [-2.502, -0.055, 15.201], [-6.234, 2.202, 15.124], [-4.995, -0.047, 15.109], [-8.747, 2.21, 15.1], [-7.488, -0.054, 15.201], [-11.241, 2.212, 15.114], [-10.001, -0.042, 15.163], [0.0, 3.0, 13.112], [-11.24, 0.75, 13.112], [-2.498, 3.0, 13.112], [-1.249, 0.75, 13.112], [-4.996, 3.0, 13.112], [-3.747, 0.75, 13.112], [-7.494, 3.0, 13.112], [-6.245, 0.75, 13.112], [-9.992, 3.0, 13.112], [-8.743, 0.75, 13.112], [-11.24, 3.75, 11.072], [-9.992, 1.5, 11.072], [-1.249, 3.75, 11.072], [-12.489, 1.5, 11.072], [-3.747, 3.75, 11.072], [-2.498, 1.5, 11.072], [-6.245, 3.75, 11.072], [-4.996, 1.5, 11.072], [-8.743, 3.75, 11.072], [-7.494, 1.5, 11.072], [-9.992, 0.0, 9.028], [-8.743, 2.25, 9.028], [0.0, 0.0, 9.028], [-11.24, 2.25, 9.028], [-2.498, 0.0, 9.028], [-1.249, 2.25, 9.028], [-4.996, 0.0, 9.028], [-3.747, 2.25, 9.028], [-7.494, 0.0, 9.028], [-6.245, 2.25, 9.028], [-8.743, 0.75, 7.0], [-7.494, 3.0, 7.0], [-11.24, 0.75, 7.0], [-9.992, 3.0, 7.0], [-1.249, 0.75, 7.0], [0.0, 3.0, 7.0], [-3.747, 0.75, 7.0], [-2.498, 3.0, 7.0], [-6.245, 0.75, 7.0], [-4.996, 3.0, 7.0]]}, "structure_after_dft": {"cell_A": [[0.0, 4.5, 0.0], [-12.489, 0.0, 0.0], [0.0, 0.0, 27.62]], "symbols": ["Sn", "Sn", "Se", "Se", "Sn", "Sn", "Se", "Se", "Sn", "Sn", "Se", "Se", "Cu", "Cu", "Cu", "Cu", "Cu", "Cu", "Cu", "Cu", "Cu", "Cu", "Cu", "Cu", "Cu", "Cu", "Cu", "Cu", "Cu", "Cu", "Cu", "Cu", "Cu", "Cu", "Cu", "Cu", "Cu", "Cu", "Cu", "Cu", "Cu", "Cu", "Cu", "Cu", "Cu", "Cu", "Cu", "Cu", "Cu", "Cu", "Cu", "Cu", "Cu", "Cu", "Cu", "Cu", "Cu", "Cu", "Cu", "Cu", "Cu", "Cu"], "positions_A": [[-17.488, 1.749, 17.588], [-15.409, 3.986, 20.62], [-17.487, 2.154, 20.357], [-15.419, 4.372, 17.854], [-13.323, 1.748, 17.624], [-11.242, 3.995, 20.633], [-13.319, 2.158, 20.393], [-11.243, 4.371, 17.852], [-9.161, 1.747, 17.624], [-7.076, 3.986, 20.621], [-9.166, 2.158, 20.394], [-7.066, 4.371, 17.854], [-1.247, 2.203, 15.099], [0.009, -0.044, 15.128], [-3.759, 2.206, 15.114], [-2.506, -0.05, 15.182], [-6.232, 2.206, 15.114], [-4.996, -0.04, 15.091], [-8.745, 2.203, 15.099], [-7.486, -0.05, 15.182], [-11.24, 2.209, 15.101], [-10.001, -0.044, 15.128], [0.0, 3.0, 13.102], [-11.24, 0.75, 13.102], [-2.498, 3.0, 13.102], [-1.249, 0.75, 13.102], [-4.996, 3.0, 13.102], [-3.747, 0.75, 13.102], [-7.494, 3.0, 13.102], [-6.245, 0.75, 13.102], [-9.992, 3.0, 13.102], [-8.743, 0.75, 13.102], [-11.24, 3.75, 11.064], [-9.992, 1.5, 11.064], [-1.249, 3.75, 11.064], [-12.489, 1.5, 11.064], [-3.747, 3.75, 11.064], [-2.498, 1.5, 11.064], [-6.245, 3.75, 11.064], [-4.996, 1.5, 11.064], [-8.743, 3.75, 11.064], [-7.494, 1.5, 11.064], [-9.992, 0.0, 9.028], [-8.743, 2.25, 9.028], [0.0, 0.0, 9.028], [-11.24, 2.25, 9.028], [-2.498, 0.0, 9.028], [-1.249, 2.25, 9.028], [-4.996, 0.0, 9.028], [-3.747, 2.25, 9.028], [-7.494, 0.0, 9.028], [-6.245, 2.25, 9.028], [-8.743, 0.75, 7.008], [-7.494, 3.0, 7.008], [-11.24, 0.75, 7.008], [-9.992, 3.0, 7.008], [-1.249, 0.75, 7.008], [0.0, 3.0, 7.008], [-3.747, 0.75, 7.008], [-2.498, 3.0, 7.008], [-6.245, 0.75, 7.008], [-4.996, 3.0, 7.008]]}}, {"contact_thickness": "6 planes", "contact_strains": [0.0319, -0.008], "area_A2": 56.21, "weight": 0.5, "values": {"electron_barrier_eV": 0.669, "hole_barrier_eV": 0.876, "work_function_of_slab_underside_eV": 4.901, "vacuum_level_change_on_adding_sheet_eV": -0.71, "rigid_work_of_separation_J_per_m2": 1.131, "spacing_between_outer_planes_A": 2.472}, "largest_force_eV_per_A": 0.03, "structure_from_learned_potential": {"cell_A": [[0.0, 4.5, 0.0], [-12.489, 0.0, 0.0], [0.0, 0.0, 29.682]], "symbols": ["Sn", "Sn", "Se", "Se", "Sn", "Sn", "Se", "Se", "Sn", "Sn", "Se", "Se", "Cu", "Cu", "Cu", "Cu", "Cu", "Cu", "Cu", "Cu", "Cu", "Cu", "Cu", "Cu", "Cu", "Cu", "Cu", "Cu", "Cu", "Cu", "Cu", "Cu", "Cu", "Cu", "Cu", "Cu", "Cu", "Cu", "Cu", "Cu", "Cu", "Cu", "Cu", "Cu", "Cu", "Cu", "Cu", "Cu", "Cu", "Cu", "Cu", "Cu", "Cu", "Cu", "Cu", "Cu", "Cu", "Cu", "Cu", "Cu", "Cu", "Cu", "Cu", "Cu", "Cu", "Cu", "Cu", "Cu", "Cu", "Cu", "Cu", "Cu"], "positions_A": [[-12.86, 3.982, 19.647], [-10.82, 6.245, 22.68], [-12.904, 4.406, 22.411], [-10.791, 6.611, 19.938], [-8.734, 4.024, 19.615], [-6.658, 6.243, 22.682], [-8.736, 4.411, 22.4], [-6.677, 6.609, 19.941], [-4.61, 3.979, 19.645], [-2.494, 6.257, 22.583], [-4.567, 4.406, 22.409], [-2.487, 6.595, 19.794], [-1.256, 2.208, 17.213], [-0.001, -0.041, 17.151], [-3.736, 2.209, 17.214], [-2.498, -0.037, 17.166], [-6.25, 2.195, 17.255], [-4.994, -0.04, 17.152], [-8.742, 2.205, 17.162], [-7.505, -0.046, 17.178], [-11.233, 2.194, 17.254], [-9.98, -0.047, 17.178], [0.0, 3.0, 15.164], [-11.24, 0.75, 15.164], [-2.498, 3.0, 15.164], [-1.249, 0.75, 15.164], [-4.996, 3.0, 15.164], [-3.747, 0.75, 15.164], [-7.494, 3.0, 15.164], [-6.245, 0.75, 15.164], [-9.992, 3.0, 15.164], [-8.743, 0.75, 15.164], [-11.24, 3.75, 13.122], [-9.992, 1.5, 13.122], [-1.249, 3.75, 13.122], [-12.489, 1.5, 13.122], [-3.747, 3.75, 13.122], [-2.498, 1.5, 13.122], [-6.245, 3.75, 13.122], [-4.996, 1.5, 13.122], [-8.743, 3.75, 13.122], [-7.494, 1.5, 13.122], [-9.992, 0.0, 11.072], [-8.743, 2.25, 11.072], [0.0, 0.0, 11.072], [-11.24, 2.25, 11.072], [-2.498, 0.0, 11.072], [-1.249, 2.25, 11.072], [-4.996, 0.0, 11.072], [-3.747, 2.25, 11.072], [-7.494, 0.0, 11.072], [-6.245, 2.25, 11.072], [-8.743, 0.75, 9.028], [-7.494, 3.0, 9.028], [-11.24, 0.75, 9.028], [-9.992, 3.0, 9.028], [-1.249, 0.75, 9.028], [0.0, 3.0, 9.028], [-3.747, 0.75, 9.028], [-2.498, 3.0, 9.028], [-6.245, 0.75, 9.028], [-4.996, 3.0, 9.028], [-7.494, 1.5, 7.0], [-6.245, 3.75, 7.0], [-9.992, 1.5, 7.0], [-8.743, 3.75, 7.0], [-12.489, 1.5, 7.0], [-11.24, 3.75, 7.0], [-2.498, 1.5, 7.0], [-1.249, 3.75, 7.0], [-4.996, 1.5, 7.0], [-3.747, 3.75, 7.0]]}, "structure_after_dft": {"cell_A": [[0.0, 4.5, 0.0], [-12.489, 0.0, 0.0], [0.0, 0.0, 29.682]], "symbols": ["Sn", "Sn", "Se", "Se", "Sn", "Sn", "Se", "Se", "Sn", "Sn", "Se", "Se", "Cu", "Cu", "Cu", "Cu", "Cu", "Cu", "Cu", "Cu", "Cu", "Cu", "Cu", "Cu", "Cu", "Cu", "Cu", "Cu", "Cu", "Cu", "Cu", "Cu", "Cu", "Cu", "Cu", "Cu", "Cu", "Cu", "Cu", "Cu", "Cu", "Cu", "Cu", "Cu", "Cu", "Cu", "Cu", "Cu", "Cu", "Cu", "Cu", "Cu", "Cu", "Cu", "Cu", "Cu", "Cu", "Cu", "Cu", "Cu", "Cu", "Cu", "Cu", "Cu", "Cu", "Cu", "Cu", "Cu", "Cu", "Cu", "Cu", "Cu"], "positions_A": [[-12.889, 3.96, 19.657], [-10.816, 6.216, 22.672], [-12.908, 4.392, 22.426], [-10.796, 6.597, 19.907], [-8.738, 3.979, 19.632], [-6.66, 6.216, 22.672], [-8.738, 4.388, 22.409], [-6.68, 6.597, 19.907], [-4.587, 3.962, 19.656], [-2.493, 6.225, 22.65], [-4.568, 4.392, 22.424], [-2.495, 6.594, 19.857], [-1.258, 2.212, 17.186], [-0.0, -0.04, 17.148], [-3.74, 2.212, 17.184], [-2.498, -0.033, 17.152], [-6.253, 2.204, 17.234], [-4.996, -0.041, 17.148], [-8.743, 2.217, 17.145], [-7.506, -0.038, 17.167], [-11.233, 2.204, 17.234], [-9.98, -0.038, 17.167], [0.0, 3.0, 15.153], [-11.24, 0.75, 15.153], [-2.498, 3.0, 15.153], [-1.249, 0.75, 15.153], [-4.996, 3.0, 15.153], [-3.747, 0.75, 15.153], [-7.494, 3.0, 15.153], [-6.245, 0.75, 15.153], [-9.992, 3.0, 15.153], [-8.743, 0.75, 15.153], [-11.24, 3.75, 13.114], [-9.992, 1.5, 13.114], [-1.249, 3.75, 13.114], [-12.489, 1.5, 13.114], [-3.747, 3.75, 13.114], [-2.498, 1.5, 13.114], [-6.245, 3.75, 13.114], [-4.996, 1.5, 13.114], [-8.743, 3.75, 13.114], [-7.494, 1.5, 13.114], [-9.992, 0.0, 11.072], [-8.743, 2.25, 11.072], [0.0, 0.0, 11.072], [-11.24, 2.25, 11.072], [-2.498, 0.0, 11.072], [-1.249, 2.25, 11.072], [-4.996, 0.0, 11.072], [-3.747, 2.25, 11.072], [-7.494, 0.0, 11.072], [-6.245, 2.25, 11.072], [-8.743, 0.75, 9.035], [-7.494, 3.0, 9.035], [-11.24, 0.75, 9.035], [-9.992, 3.0, 9.035], [-1.249, 0.75, 9.035], [0.0, 3.0, 9.035], [-3.747, 0.75, 9.035], [-2.498, 3.0, 9.035], [-6.245, 0.75, 9.035], [-4.996, 3.0, 9.035], [-7.494, 1.5, 7.015], [-6.245, 3.75, 7.015], [-9.992, 1.5, 7.015], [-8.743, 3.75, 7.015], [-12.489, 1.5, 7.015], [-11.24, 3.75, 7.015], [-2.498, 1.5, 7.015], [-1.249, 3.75, 7.015], [-4.996, 1.5, 7.015], [-3.747, 3.75, 7.015]]}}], "notes_on_the_results": {"notes": ["the sheet is chemically bound, by over 1 J/m², so mixed states may lie in its gap, and the barriers only say where the free sheet's edges would lie"]}, "run_times": ["starting structure from the learned potential PET-MAD, 2 runs (62 to 72 atoms): 68 to 73 s each on 16 vCPUs (AMD EPYC).", "r²SCAN+rVV10 relaxation in our DFT code, 2 runs (62 to 72 atoms): 266 to 417 s each on 16 vCPUs (AMD EPYC).", "r²SCAN+rVV10 single point in our DFT code (62 atoms): 184 s on 16 vCPUs (AMD EPYC).", "r²SCAN+rVV10 single points on the whole and its two parts in our DFT code, 2 runs (62 to 72 atoms): 219 to 277 s each on 16 vCPUs (Intel Xeon).", "r²SCAN+rVV10 single point in our DFT code (72 atoms): 294 s on 60 vCPUs (Intel Xeon)."]}